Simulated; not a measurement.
{"formula": "Au4In", "space_group": "Imma", "property": "electric field gradients and quadrupole couplings", "method": {"name": "r²SCAN", "program": "dft", "known_error": "These runs use's own PAW data, which differ from the ground state's."}, "notes": ["The gradients are for atoms at rest. Vzz is the tensor's principal value of largest size. A coupling is the size of eQVzz/h, for the isotope's tabulated quadrupole moment Q (Stone, IAEA, INDC(NDS)-0833, 2021). A site's number counts its element's sites in the structure's order.", "Spin–orbit coupling is left out, which can move the gradients at and beside Au and In. In our tests it moved some heavy elements' by next to nothing, and Bi's in Bi₂Se₃ by over half."], "caution": "Some of these results are doubtful; see the notes after them.", "values": {"sites": {"Au1": {"Vzz_1e21_V_per_m2": -12.2, "asymmetry": 0.02, "Vzz_axis": "at 43° to its shortest bond (to Au)", "isotope": "197Au", "quadrupole_coupling_size_MHz": 161, "highest_NQR_line_MHz": 80.5}, "Au2": {"Vzz_1e21_V_per_m2": -10.4, "asymmetry": 0.46, "Vzz_axis": "along a", "isotope": "197Au", "quadrupole_coupling_size_MHz": 138, "highest_NQR_line_MHz": 71.2}, "Au3": {"Vzz_1e21_V_per_m2": 4.94, "asymmetry": 0.17, "Vzz_axis": "at 77° to its shortest bond (to Au)", "isotope": "197Au", "quadrupole_coupling_size_MHz": 65.3, "highest_NQR_line_MHz": 32.8}, "In": {"Vzz_1e21_V_per_m2": 7.97, "asymmetry": 0.22, "isotope": "115In", "quadrupole_coupling_size_MHz": 149, "highest_NQR_line_MHz": 24.7}}}, "structure": {"cell": {"a": 4.205, "b": 5.861, "c": 15.078}, "sites": [["Au", "4a", 0, 0, 0], ["Au", "4e", 0, 0.25, 0.407], ["Au", "8h", 0, 0.0084, 0.1897], ["In", "4e", 0, 0.25, 0.6106]], "relaxed_in": "r²SCAN", "starting_structure": "a calculated one from the Alexandria database"}, "ground_state": {"method": "r²SCAN", "program": "dft", "energy_above_hull_meV_per_atom": 18, "magnetic_order": "none"}, "notes_on_the_results": {"notes": ["By Löwdin's projections in the DFT code, Au1's d orbitals hold 9.73 electrons, and dxy + dx²−y² − (dxz + dyz)/2 − dz² is −0.01, with z along the axis of Vzz; Au2's d orbitals hold 9.74 electrons, and dxy + dx²−y² − (dxz + dyz)/2 − dz² is −0.01, with z along the axis of Vzz; Au3's d orbitals hold 9.72 electrons, and dxy + dx²−y² − (dxz + dyz)/2 − dz² is −0.01, with z along the axis of Vzz. These counts move charge from anions to cations, so they compare only between sites with like neighbours, and to about 0.03 electron. A positive imbalance makes Vzz more positive, but uneven p orbitals, which aren't counted, often outweigh it.", "The gradient at Au1, Au2 and Au3 is less sure than the known error says. Those of linear gold(I) were 11 to 38% too small, and those of square-planar gold(III) up to 1.9 mm/s off, most of all where the measured one is near zero.", "At In, a coarser mesh of k-points may change the gradient by up to a quarter, or by 0.04 × 10²¹ V/m² where it is small.", "The remaining notes are on the crystal's structure and ground state.", "Another structure of this formula, one from Alexandria in space group P-1, lies 15 meV per atom below the crystal."]}, "run_times": {"this_property": ["r²SCAN single point with electric field gradients (10 atoms, 2,560 k-points): 32 s on 16 vCPUs (Intel Xeon).", "r²SCAN single point with electric field gradients on a coarser k-mesh as a check (10 atoms, 1,125 k-points): 2.6 min on 4 vCPUs (Intel Xeon).", "r²SCAN single point (10 atoms, 480 k-points): 85 s on 4 vCPUs (Intel Xeon).", "Together these used 24 vCPU-minutes."]}}